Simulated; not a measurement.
{"material": "amorphous SiO₂/largely crystalline HfO₂ with an oxide layer of 50% Bi and 50% Zr", "family": "dipole layers between amorphous silica and largely crystalline hafnia", "design": {"dopant": "Bi", "codopant": "Zr", "share": 50}, "added_cations_1e14_per_cm2": {"Bi": 3.63, "Zr": 3.63}, "method": "Learned potentials made this structure. NEP89 quenched the two films, and PET-MAD relaxed them, and then, with every mass set to 25 u, melted the middle of the stack at 5000 K, held it at 3200 K for 4.5 ps, cooled it to 1400 K in 9 ps and then to 100 K, and relaxed it. r²SCAN at 500 eV (PAW, Γ point, dipole correction) then relaxed it for up to 12 steps, towards 0.12 eV/Å. Atoms tagged 0 stayed where the potentials put them, and those tagged 2 moved as one body. The undoped stacks' and crystalline oxides' values were calculated beforehand in the DFT code, with the same PAW files. A threshold shift is the vacuum step of a blank, which is the same stack with a layer of HfO₂, less this stack's.", "check_against_measurements": "This method missed its check: for six elements, differences between mean shifts were 0.32 V off, where 0.25 was allowed and predicting no change gives 0.44. That supports a large change's direction, and not its size. The other quantities are unchecked. No measured shift was compared for Bi. No measured shift was compared for Zr.", "limits": "There is no silicon channel, gate metal or fixed charge, and the layer was put at the interface by hand. The potentials have no explicit long-range electrostatics. PET-MAD's energies favour large dipoles more than r²SCAN's do, so it probably exaggerates differences between layers. The slab's free faces can set its gap. The melt's height is fixed by an assumed volume for each oxide, which the added thickness mostly repeats.", "note": "This is one small glass. Its step scatters from glass to glass by 0.6 to 1.2 V, depending on the layer, so only the mean of many is a prediction. A state's shares are as the DFT code divides it among the atoms, and another division would give other shares.", "zero_of_the_shifts": "The blank only adds HfO₂ to HfO₂, which should shift nothing, yet its vacuum step lies 0.26 ± 0.05 V from that of the stack with no layer, for an unknown cause. So the zero of these shifts is unsure by about that much, and those from the blank were mostly more negative than the measured ones.", "threshold_shift_of_all_cells_V": {"mean": -0.333, "standard_error": 0.068, "cells": 127, "mean_from_the_stack_with_no_layer": -0.069}, "r2SCAN": {"vacuum_step_hafnia_less_silica_eV": -1.882, "slab_gap_eV": 3.664, "highest_filled_state_shares": {"Si": 0.03, "O": 0.96, "Hf": 0.0, "Bi": 0.01, "Zr": 0.01}, "lowest_empty_state_shares": {"Si": 0.01, "O": 0.44, "Hf": 0.05, "Bi": 0.39, "Zr": 0.1}, "threshold_shift_V": -0.03, "largest_force_left_eV_per_angstrom": 0.044, "dopants": {"Bi": {"effective_coordination_number": 3.23, "oxygen_bond_angstrom": 2.156, "share_of_its_oxygens_on_Si": 0.42, "share_of_its_oxygens_on_Hf": 0.42}, "Zr": {"effective_coordination_number": 5.15, "oxygen_bond_angstrom": 2.071, "share_of_its_oxygens_on_Si": 0.36, "share_of_its_oxygens_on_Hf": 0.59}}, "Si_O_Si_bridges": 42, "oxygens_on_one_Si": 12, "O_O_bonds": 0}, "structure_from_the_learned_potentials": {"cell_angstrom": [10.5, 10.5, 30.0], "elements": "Si Si O O O O Si Si O Si Si Si O O Si O O O O O Si Si Si O Si Si O O Si Si O Si O O O O O Si Si O O O O O O O O O O O Si O Si O O O Si O O O Si O O O O O O O O Si Si O O O O O O O O Hf Hf O Hf Hf O O Hf O O Hf Hf O O O Hf O O O O O O O Hf O O Hf Hf Hf Hf O O Hf Hf O O O Hf Hf O O O O O O Hf O O Hf Hf O O O O Hf O O Hf O O O Hf O Hf O O Bi O Zr O Zr O Zr O O O O O Bi O O O O Zr O Bi Bi", "tags": "0101000101110111110101010110000011101111000110111011010110100001100110101222221122222221122112121212111111122221122122211121221212122111112211111111111111111111111111", "positions_angstrom": [[0.085, 1.847, 6.553], [1.032, 8.116, 9.539], [5.733, 1.923, 9.216], [0.892, 2.805, 13.577], [9.48, 2.924, 5.922], [9.494, 8.159, 6.493], [8.336, 3.964, 6.549], [1.138, 9.182, 12.453], [6.788, 7.422, 6.263], [3.616, 4.454, 11.404], [6.835, 1.653, 10.365], [1.666, 1.378, 13.913], [6.843, 3.628, 5.974], [1.684, 5.323, 14.096], [4.975, 7.188, 11.299], [3.72, 6.097, 11.284], [6.16, 5.235, 14.591], [7.529, 9.322, 13.119], [8.656, 5.58, 6.444], [8.727, 7.099, 13.881], [0.212, 9.227, 6.844], [1.161, 4.299, 12.947], [4.4, 2.756, 8.821], [8.419, 4.028, 12.805], [8.275, 7.118, 6.925], [8.826, 6.946, 9.966], [1.264, 8.991, 10.867], [4.267, 8.167, 5.482], [3.259, 9.254, 6.232], [3.869, 7.798, 8.6], [1.657, 8.867, 6.121], [5.261, 3.991, 6.235], [2.739, 0.886, 19.056], [8.456, 5.474, 10.52], [10.107, 9.126, 12.976], [4.216, 2.88, 5.61], [5.153, 8.55, 12.204], [6.158, 9.841, 12.395], [5.136, 6.351, 15.232], [3.845, 3.576, 10.074], [1.594, 2.156, 6.004], [10.28, 0.24, 6.357], [2.362, 7.375, 9.028], [4.884, 7.884, 9.839], [3.197, 1.671, 14.329], [8.092, 7.309, 8.545], [8.3, 1.578, 9.627], [2.114, 4.043, 11.715], [6.689, 2.902, 11.36], [3.715, 9.208, 7.802], [9.264, 4.442, 11.481], [8.535, 7.959, 11.197], [5.203, 6.975, 6.161], [4.519, 5.863, 16.684], [8.313, 3.641, 8.129], [6.2, 6.205, 11.669], [8.717, 8.286, 12.789], [0.012, 2.103, 8.155], [10.427, 6.957, 9.712], [4.516, 6.73, 7.601], [3.172, 1.799, 6.281], [5.078, 5.465, 5.535], [3.427, 1.845, 7.892], [10.478, 5.153, 12.28], [9.893, 3.411, 10.392], [3.462, 0.288, 5.725], [4.916, 3.97, 7.848], [1.655, 0.188, 12.808], [6.525, 0.19, 11.059], [9.313, 2.744, 9.023], [2.362, 6.826, 14.185], [0.502, 9.185, 8.463], [10.029, 9.566, 17.011], [4.306, 4.3, 22.705], [1.829, 2.544, 24.463], [4.638, 6.049, 24.517], [9.888, 2.542, 24.518], [1.829, 6.047, 24.464], [3.935, 6.503, 14.139], [9.475, 5.918, 18.939], [3.195, 9.546, 22.99], [7.078, 9.548, 24.462], [5.783, 7.795, 24.092], [0.531, 4.292, 24.093], [4.305, 0.797, 22.706], [1.778, 7.797, 22.504], [0.53, 7.793, 24.092], [0.012, 7.875, 18.992], [5.267, 8.076, 18.377], [0.534, 0.793, 24.093], [8.446, 9.545, 22.99], [5.649, 2.209, 15.643], [2.573, 7.537, 18.654], [9.558, 0.794, 22.705], [4.096, 2.577, 19.122], [7.028, 7.793, 22.505], [0.332, 2.571, 20.617], [1.829, 9.545, 24.463], [0.359, 9.582, 20.726], [7.08, 6.048, 24.465], [8.134, 0.785, 18.931], [2.913, 9.425, 20.76], [6.754, 4.294, 20.288], [8.122, 6.094, 20.711], [2.909, 2.615, 20.85], [1.507, 7.701, 20.456], [1.514, 4.328, 20.382], [3.194, 6.049, 22.99], [5.78, 0.796, 24.093], [4.637, 9.546, 24.517], [7.076, 2.545, 24.462], [1.42, 0.85, 20.54], [9.407, 9.643, 19.276], [9.888, 6.043, 24.515], [1.778, 4.296, 22.507], [5.568, 9.513, 20.517], [8.445, 2.543, 22.991], [8.445, 6.044, 22.99], [4.635, 2.549, 24.518], [8.127, 9.558, 20.893], [0.318, 6.005, 20.542], [7.965, 8.118, 18.817], [9.556, 4.292, 22.706], [8.122, 2.579, 20.793], [3.195, 2.548, 22.99], [7.028, 0.795, 22.506], [5.355, 4.162, 18.716], [5.78, 4.297, 24.094], [9.387, 2.578, 19.071], [7.025, 4.297, 22.507], [5.601, 6.143, 20.232], [1.778, 0.798, 22.505], [9.556, 7.795, 22.703], [6.735, 7.83, 20.415], [1.964, 7.924, 13.068], [2.882, 6.082, 20.83], [6.69, 0.804, 20.355], [5.202, 0.764, 18.75], [4.306, 7.798, 22.704], [9.888, 9.543, 24.517], [1.064, 8.077, 17.182], [3.054, 2.33, 17.071], [4.006, 9.632, 19.065], [5.532, 0.373, 13.452], [8.138, 4.267, 18.805], [9.053, 0.582, 15.73], [2.406, 9.718, 17.278], [4.17, 5.917, 18.728], [9.771, 2.094, 17.01], [1.504, 1.012, 17.216], [7.118, 10.073, 16.333], [6.822, 8.196, 17.02], [7.687, 6.435, 16.771], [5.604, 2.531, 20.574], [0.213, 0.789, 18.871], [4.504, 3.954, 12.659], [0.128, 4.249, 18.782], [5.041, 0.233, 15.419], [2.858, 4.345, 18.868], [10.268, 6.411, 16.987], [1.916, 7.458, 15.572], [5.713, 7.846, 15.402], [6.458, 4.485, 12.61], [0.925, 0.79, 15.242], [8.945, 5.621, 15.361], [3.993, 3.398, 15.359]]}, "structure_after_r2SCAN": {"cell_angstrom": [10.5, 10.5, 30.0], "elements": "Si Si O O O O Si Si O Si Si Si O O Si O O O O O Si Si Si O Si Si O O Si Si O Si O O O O O Si Si O O O O O O O O O O O Si O Si O O O Si O O O Si O O O O O O O O Si Si O O O O O O O O Hf Hf O Hf Hf O O Hf O O Hf Hf O O O Hf O O O O O O O Hf O O Hf Hf Hf Hf O O Hf Hf O O O Hf Hf O O O O O O Hf O O Hf Hf O O O O Hf O O Hf O O O Hf O Hf O O Bi O Zr O Zr O Zr O O O O O Bi O O O O Zr O Bi Bi", "tags": "0101000101110111110101010110000011101111000110111011010110100001100110101222221122222221122112121212111111122221122122211121221212122111112211111111111111111111111111", "positions_angstrom": [[0.085, 1.847, 6.553], [1.06, 8.159, 9.552], [5.733, 1.923, 9.216], [0.793, 3.014, 13.57], [9.48, 2.924, 5.922], [9.494, 8.159, 6.493], [8.336, 3.964, 6.549], [1.146, 9.347, 12.39], [6.788, 7.422, 6.263], [3.605, 4.465, 11.4], [6.817, 1.616, 10.372], [1.569, 1.576, 13.846], [6.843, 3.628, 5.974], [1.622, 5.548, 14.039], [5.02, 7.122, 11.263], [3.715, 6.102, 11.271], [6.153, 5.391, 14.585], [7.548, 9.457, 13.114], [8.656, 5.58, 6.444], [8.75, 7.264, 13.916], [0.212, 9.227, 6.844], [1.112, 4.488, 12.911], [4.4, 2.756, 8.821], [8.449, 4.083, 12.727], [8.275, 7.118, 6.925], [8.817, 6.99, 9.968], [1.357, 9.103, 10.824], [4.267, 8.167, 5.482], [3.259, 9.254, 6.232], [3.869, 7.798, 8.6], [1.657, 8.867, 6.121], [5.261, 3.991, 6.235], [2.611, 1.285, 18.975], [8.455, 5.492, 10.428], [10.111, 9.214, 12.862], [4.216, 2.88, 5.61], [5.272, 8.441, 12.193], [6.144, 9.819, 12.355], [5.143, 6.554, 15.158], [3.841, 3.552, 10.096], [1.594, 2.156, 6.004], [10.28, 0.24, 6.357], [2.362, 7.375, 9.028], [4.9, 7.863, 9.828], [3.099, 1.87, 14.262], [8.092, 7.309, 8.545], [8.3, 1.601, 9.668], [2.095, 4.11, 11.734], [6.632, 2.795, 11.454], [3.715, 9.208, 7.802], [9.283, 4.513, 11.406], [8.44, 7.962, 11.215], [5.203, 6.975, 6.161], [4.508, 6.189, 16.628], [8.313, 3.641, 8.129], [6.19, 6.054, 11.61], [8.711, 8.393, 12.766], [0.012, 2.103, 8.155], [10.428, 7.043, 9.804], [4.516, 6.73, 7.601], [3.172, 1.799, 6.281], [5.078, 5.465, 5.535], [3.427, 1.845, 7.892], [10.462, 5.317, 12.172], [9.918, 3.442, 10.367], [3.462, 0.288, 5.725], [4.916, 3.97, 7.848], [1.559, 0.387, 12.742], [6.501, 0.13, 10.996], [9.313, 2.744, 9.023], [2.347, 7.027, 14.174], [0.502, 9.185, 8.463], [9.896, 9.9, 16.927], [4.113, 4.704, 22.625], [1.636, 2.948, 24.383], [4.445, 6.453, 24.436], [9.695, 2.946, 24.437], [1.637, 6.451, 24.383], [3.908, 6.636, 14.101], [9.312, 6.304, 18.823], [3.002, 9.95, 22.91], [6.885, 9.952, 24.381], [5.59, 8.199, 24.011], [0.339, 4.696, 24.012], [4.113, 1.201, 22.626], [1.585, 8.201, 22.424], [0.338, 8.197, 24.011], [-0.117, 8.26, 18.881], [5.113, 8.477, 18.254], [0.341, 1.197, 24.012], [8.253, 9.949, 22.909], [5.629, 2.47, 15.288], [2.426, 7.874, 18.572], [9.365, 1.198, 22.625], [3.955, 2.973, 19.056], [6.836, 8.197, 22.424], [0.178, 2.948, 20.518], [1.636, 9.949, 24.383], [0.194, 9.96, 20.654], [6.887, 6.452, 24.384], [8.006, 1.18, 18.839], [2.75, 9.825, 20.662], [6.604, 4.686, 20.207], [7.952, 6.491, 20.63], [2.744, 3.008, 20.774], [1.347, 8.078, 20.368], [1.355, 4.724, 20.292], [3.002, 6.453, 22.91], [5.588, 1.2, 24.012], [4.444, 9.95, 24.436], [6.883, 2.949, 24.381], [1.278, 1.22, 20.451], [9.27, 10.017, 19.183], [9.696, 6.447, 24.434], [1.585, 4.7, 22.426], [5.411, 9.906, 20.43], [8.252, 2.947, 22.911], [8.253, 6.448, 22.909], [4.442, 2.953, 24.438], [7.968, 9.965, 20.808], [0.146, 6.396, 20.449], [7.82, 8.515, 18.752], [9.363, 4.696, 22.626], [7.964, 2.961, 20.712], [3.003, 2.952, 22.909], [6.835, 1.199, 22.425], [5.225, 4.538, 18.652], [5.588, 4.701, 24.013], [9.26, 2.959, 18.985], [6.833, 4.701, 22.427], [5.443, 6.551, 20.123], [1.585, 1.202, 22.425], [9.364, 8.199, 22.622], [6.583, 8.225, 20.34], [2.015, 8.157, 13.072], [2.701, 6.467, 20.773], [6.552, 1.2, 20.262], [5.078, 1.164, 18.665], [4.114, 8.202, 22.623], [9.695, 9.947, 24.436], [0.981, 8.41, 17.085], [2.984, 2.662, 16.966], [3.877, 10.035, 18.977], [5.363, 0.324, 13.334], [7.997, 4.628, 18.735], [8.973, 0.899, 15.65], [2.283, 10.08, 17.22], [4.04, 6.298, 18.617], [9.724, 2.444, 16.911], [1.404, 1.394, 17.138], [7.023, 10.356, 16.252], [6.71, 8.492, 16.948], [7.678, 6.732, 16.869], [5.449, 2.916, 20.509], [0.092, 1.146, 18.784], [4.464, 3.988, 12.695], [-0.02, 4.641, 18.688], [4.994, 0.482, 15.318], [2.717, 4.729, 18.79], [10.212, 6.732, 16.896], [1.932, 7.67, 15.57], [5.777, 8.033, 15.25], [6.468, 4.41, 12.655], [0.819, 1.003, 15.178], [8.86, 5.824, 15.41], [3.924, 3.644, 15.164]]}, "run_times": ["melt and quench of 2 cells with the learned potential PET-MAD, 64 runs (166 atoms): 2,964 to 5,564 s each on 4 vCPUs (AMD EPYC).", "r²SCAN relaxation, 128 runs (166 atoms): 110 to 725 s each on 16 vCPUs (AMD EPYC, Intel Xeon).", "HSE06 single point, 4 runs (166 atoms): 494 to 808 s each on 16 vCPUs (AMD EPYC, Intel Xeon)."]}